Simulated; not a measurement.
{"formula": "CeNi4PdH7", "space_group": "F-43m", "property": "optical response and colour of a metal", "method": {"name": "r²SCAN", "program": "dft", "known_error": "In our tests on 21 metals, its reflectance near 633 nm missed the measured one by 4 percentage points in the median, but by 19 to 28 in copper, TiN and AuAl₂, and in an earlier test by 38 in VN."}, "notes": ["The spectrum is that of independent particles, without local fields or spin–orbit coupling. The free electrons' damping isn't calculated, but taken as 0.1 eV. The transitions between bands are smeared by 0.1 eV, and their lifetimes, which would smooth peaks and dips, are left out.", "A reflectance is a flat surface's at normal incidence, and the colour is that of its mirror reflection in daylight. They and ε are means over polarisations. The film is free-standing and has that mean ε, and the sunlight is AM1.5G. The sphere is far smaller than the wavelength, and a value for a range is a mean over photon energy. The dip is the lowest clear local minimum from 390 to 750 nm, and its place is only rough.", "These are the figures of the magnetic order that is given, and can change much with that order. The plasma energy and colour can be far off if the moments are false. Correlation, which makes the electrons of a narrow f band heavier, is left out, so the real plasma energies are probably lower. r²SCAN misplaces the f levels of Ce, so the transitions from or to them are unreliable.", "The remaining notes are on the crystal's structure and ground state.", "r²SCAN leaves the 4f electron of trivalent Ce at the Fermi level, which can make an insulator a metal. A partly filled 4f shell has several states in r²SCAN, and a calculation can end in one that is up to 0.1 eV per atom above the lowest.", "r²SCAN can give a metal moments that are too large, or that the real one lacks, and can choose the wrong order."], "caution": "Some of these results are doubtful; see the notes after them.", "values": {"unscreened_plasma_energy_of_free_electrons_eV": null, "lowest_plasmon_eV": null, "interband_onset_eV": null, "reflectance_percent": {"450 nm": 38, "550 nm": 50, "633 nm": 56, "650 nm": 57}, "permittivity_at_633_nm": {"ε1": -4.3, "ε2": 16}, "dip_in_reflectance": {"wavelength_nm": 420, "reflectance_percent": 33}, "interband_ε2": {"0.5 eV": 31, "0.75 eV": 42, "1 eV": 40, "1.25 eV": 35, "1.5 eV": 24, "2 eV": 15, "3 eV": 8.3, "5 eV": 4.3}, "plasmonic_quality_−ε1/ε2_at_633_nm": 0.27, "colour_CIELAB": {"L*": 75, "a*": 3, "b*": 14, "C*": 14}, "sunlight_absorbed_by_an_opaque_piece_percent": 47, "daylight_through_a_10_nm_film_percent": 37, "absorption_of_a_small_sphere_in_water_um2_per_um3": {"400 to 700 nm": 21, "700 to 1350 nm": 4.9}, "mean_interband_ε2_from_800_to_2500_nm": 35}, "structure": {"cell": {"a": 7.547}, "sites": [["Ce", "4a", 0, 0, 0], ["Ni", "16e", 0.6244, 0.6244, 0.6244], ["Pd", "4c", 0.25, 0.25, 0.25], ["H", "4b", 0.5, 0.5, 0.5], ["H", "24g", 0, 0.25, 0.25]], "relaxed_in": "r²SCAN", "starting_structure": "a calculated one, made by putting other elements into a structure from the Materials Project or the Crystallography Open Database and relaxing it with the learned potential PET-OMat"}, "ground_state": {"method": "r²SCAN", "program": "dft", "energy_above_hull_meV_per_atom": 32, "magnetic_order": "ferromagnetic", "kind_of_order_is_decided_in_this_method": false}, "notes_on_the_results": {"notes": ["In this method it is a semimetal, whose few free carriers depend on how the Fermi level is smeared. Their plasma energy comes out about 1.3 eV, which is too rough to count as a value, and the plasmon gets none either.", "Up to 8 eV, the mean ε₂ of the transitions between bands has local peaks of 41 at 1.0 eV and 11 at 3.3 eV. It is already over 1 at 0.3 eV, the lowest energy that is looked at, so no onset is given.", "Between 0.5 and 5 eV, a small sphere of it in water absorbs with its most prominent peak at 2.80 eV, where its cross-section for each volume is 27 μm² per μm³ and ε is 1.2 + 8.3i. By 5 eV that cross-section has risen further, to 97. The sphere's plasmon needs ε₁ near −3.5 and a small ε₂.", "The remaining notes are on the crystal's structure and ground state.", "The magnetic order is undecided, since the lowest states are too close to rank with confidence."]}, "run_times": {"this_property": ["r²SCAN single point with independent-particle optics (13 atoms, 1,024 k-points, 77 empty bands, k·p interpolation between the k-points, spin-polarised): 43 min on 4 vCPUs (Intel Xeon)."]}}